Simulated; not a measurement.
{"formula": "Zr2Zn", "space_group": "I4/mmm", "property": "pair of antisites", "of": {"defect": "Zn and Zr on each other's sites", "charge": 0}, "method": {"name": "r²SCAN supercell, relaxed in a fixed cell", "program": "dft", "known_error": "It wasn't checked against measurement; in our tests larger cells changed it by up to 0.52 eV, and may change it by more where the two atoms aren't neighbours or leave their sites."}, "notes": ["Two nearby atoms of unlike elements, from among Zn and Zr, were exchanged in a supercell of 48 atoms that repeats every 9.3 Å, and all atoms were relaxed in the fixed cell."], "structure": {"cell": {"a": 3.289, "c": 11.32}, "sites": [["Zr", "4e", 0, 0, 0.3439], ["Zn", "2a", 0, 0, 0]], "relaxed_in": "r²SCAN", "starting_structure": "a calculated one from the Materials Project"}, "values": {"energy_to_exchange_two_nearby_atoms_eV": 1.15}, "ground_state": {"method": "r²SCAN", "program": "dft", "energy_above_hull_meV_per_atom": 18, "magnetic_order": "none"}, "notes_on_the_results": {"notes": ["The pair is Zn–Zr (2.92 Å), whose exchange takes 1.15 eV.", "The mean distance to the atoms that were nearest to each site goes from 2.92 to 3.04 Å with Zr on Zn's site (7 Zr and 1 Zn, which end at 2.80 to 3.40 Å) and from 3.04 to 2.87 Å with Zn on Zr's site (5 Zr and 3 Zn, which end at 2.69 to 3.09 Å). Those atoms are each site's nearest before the swap, and needn't be so afterwards. The only distance that shortens by 0.4 Å or more, to under 3.6 Å, is Zr–Zr, from 3.89 to 3.37 Å.", "A learned potential (PET-OMat) gave DFT its first guess, and found no other low minimum by pushing the atoms around this pair, leaving aside any in which it goes back."]}, "run_times": {"this_property": ["The learned potential PET-OMat, relaxations of a supercell with an antisite pair (48 atoms, 1 defect position): 28 s on 16 vCPUs (AMD EPYC).", "r²SCAN relaxation in a fixed cell, 2 runs (48 atoms, 3×3×3 k-mesh): 60 s (4 steps) and 3.2 min (7 steps) on 16 vCPUs (Intel Xeon).", "r²SCAN single point, 4 runs: from 16 s (3 atoms, 2,400 k-points) to 4.1 min (48 atoms, 3×3×3 k-mesh, spin-polarised) on 16 vCPUs, summing to 9.4 min.", "r²SCAN single point (3 atoms, 432 k-points): 5 s on 4 vCPUs (Intel Xeon).", "Together these used 3.8 vCPU-hours.", "Its runs, timed or not, include those on the perfect crystal."]}}